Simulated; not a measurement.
{"formula": "Cs5BiMo4O16", "space_group": "C2/c", "property": "relaxed structure and formation energy", "method": {"name": "r²SCAN", "program": "our DFT code", "known_error": "On oxides and halides in our tests, it missed measured formation enthalpies by 0.07 eV per atom and volumes by 1% on average. Its competing phases and elements may have used any of our builds. Put on one zero, their energies agreed within 0.13 meV per atom in nine of ten, but about one magnetic run in fifty ended in another state."}, "notes": ["A learned potential took the relaxation's first steps, and DFT finished it. No distortion of lower symmetry was looked for, except any that an order of spins or orbitals brings, so the crystal may be unstable against one.", "The values with spin–orbit coupling rest on a further run, with no atom moved. All the others leave it out. In our tests on six compounds, our DFT code and VASP differed by 0.01 eV per atom on average in the coupling's effect on the formation energy.", "The hull is built from a list of measured and predicted phases of these elements, in the same method. Most of those were relaxed by a learned potential and then loosely by DFT, which in a few left the potential's cell as it was.", "In our tests the cohesive energies of 22 transition metals missed by 0.4 eV per atom on average, and a compound carries its elements' errors in proportion.", "Without spin–orbit coupling, which lowers free atoms of Tl, Pb, Bi and Po, the cohesive energy is too high.", "A label such as Cs1 counts that element's sites, in the structure's order.", "The formation energy is relative to bcc Cs, rhombohedral Bi, bcc Mo and O₂ molecules.", "With spin–orbit coupling a gap in r²SCAN is usually too narrow, so it needn't be nearer the real one than the gap without."], "caution": "Some of these results are doubtful; see the notes after them.", "structure": {"cell": {"a": 8.393, "b": 25.449, "c": 10.475, "beta": 109.98}, "sites": [["Cs", "4e", 0, 0.0606, 0.25], ["Cs", "8f", 0.1106, 0.4405, 0.9434], ["Cs", "8f", 0.121, 0.1879, 0.948], ["Bi", "4e", 0, 0.3043, 0.25], ["Mo", "8f", 0.2094, 0.3122, 0.6386], ["Mo", "8f", 0.2247, 0.0725, 0.6468], ["O", "8f", 0.0027, 0.0753, 0.5799], ["O", "8f", 0.0268, 0.31, 0.4829], ["O", "8f", 0.1084, 0.1792, 0.4024], ["O", "8f", 0.1918, 0.363, 0.7453], ["O", "8f", 0.1893, 0.3658, 0.2648], ["O", "8f", 0.1996, 0.4388, 0.4862], ["O", "8f", 0.2119, 0.4809, 0.2419], ["O", "8f", 0.2284, 0.2511, 0.727]], "relaxed_in": "r²SCAN", "before_relaxation": {"source": "a calculated one from the Materials Project", "space_group": "C2/c", "cell": {"a": 8.514, "b": 26.153, "c": 10.706, "beta": 110.14}, "sites": [["Cs", "4e", 0, 0.0627, 0.25], ["Cs", "8f", 0.1118, 0.4405, 0.9454], ["Cs", "8f", 0.118, 0.1878, 0.9497], ["Bi", "4e", 0, 0.3064, 0.25], ["Mo", "8f", 0.2113, 0.3106, 0.6368], ["Mo", "8f", 0.2228, 0.0719, 0.6459], ["O", "8f", 0.0004, 0.0765, 0.5753], ["O", "8f", 0.0282, 0.3076, 0.4812], ["O", "8f", 0.1077, 0.1779, 0.4036], ["O", "8f", 0.1889, 0.3603, 0.7429], ["O", "8f", 0.1894, 0.3676, 0.2639], ["O", "8f", 0.1982, 0.4405, 0.4843], ["O", "8f", 0.2205, 0.4815, 0.2439], ["O", "8f", 0.2376, 0.2496, 0.7244]]}}, "values": {"formation_energy_eV_per_atom": -2.193, "energy_above_hull_meV_per_atom": 0, "cohesive_energy_eV_per_atom": 5.03, "band_gap_eV": 4.03, "gap_is_direct": true, "least_direct_gap_eV": 4.03, "density_g_per_cm3": 4.78, "volume_Å3_per_atom": 20.22, "magnetic_order": "none", "formation_energy_with_spin_orbit_eV_per_atom": -2.173, "band_gap_with_spin_orbit_eV": 3.58, "least_direct_gap_with_spin_orbit_eV": 3.59, "dimensions_of_bonding": 3, "is_polar": false, "nearest_neighbours_Å": {"Mo–O": 1.74, "Bi–O": 2.2, "Cs–O": 2.88}, "neighbours": {"Cs1": "12 O (10 at 3.04 to 3.47 and 2 at 3.89 Å)", "Cs2": "10 O at 2.94 to 3.72 Å", "Cs3": "9 O at 2.88 to 3.56 Å [1 more O at 3.73 Å]", "Bi": "6 O (2 at 2.20, 2 at 2.38 and 2 at 2.62 Å)", "Mo1 and Mo2": "4 O at 1.74 to 1.84 Å [MoO₄ tetrahedron]", "O1": "1 Mo at 1.75 Å and 4 Cs (3 at 3.03 to 3.47 and 1 at 3.89 Å)", "O2 and O5": "1 Mo at 1.82 to 1.84 Å, 1 Bi at 2.20 to 2.38 Å (Mo–O–Bi 133 to 142°) and 3 Cs at 3.30 to 3.73 Å", "O3": "1 Mo at 1.74 Å and 2 Cs at 2.88 and 3.39 Å", "O4 and O7": "1 Mo at 1.75 Å and 4 Cs at 3.10 to 3.39 Å", "O6": "1 Mo at 1.74 Å and 3 Cs (1 at 2.94, 1 at 3.04 and 1 at 3.16 Å)", "O8": "1 Mo at 1.79 Å, 1 Bi at 2.62 Å (Mo–O–Bi 116°) and 3 Cs (1 at 3.19, 1 at 3.30 and 1 at 3.56 Å)"}, "shortest_distances_of_other_pairs_Å": {"Bi–Mo": 3.76, "Cs–Cs": 3.78, "Cs–Mo": 3.87}, "lowest_mixture_of_other_formulas": [{"formula": "Cs2MoO4", "space_group": "Pnma", "share_of_atoms": 0.538, "formation_energy_eV_per_atom": -2.291, "structure_is_from": "the Materials Project"}, {"formula": "CsBiMo2O8", "space_group": "Pccm", "share_of_atoms": 0.462, "formation_energy_eV_per_atom": -2.061, "structure_is_from": "the Materials Project"}], "energy_above_that_mixture_meV_per_atom": -8}, "notes_on_the_results": {"notes": ["Through its 6 O, Bi shares corners with 6 Mo. Through its 4 O, Mo1 shares corners with 2 Bi. Through its 4 O, Mo2 shares a corner with 1 Bi. That count leaves out Cs.", "Another structure of this formula, one from the Materials Project in space group P-1, is level with the crystal, and has nearly the same volume.", "No moments survive from a start with parallel spins.", "The band gap is direct, at the zone-boundary point k = (0.5, 0.5, −0.5). Here k is in the reciprocal axes of the conventional cell.", "Its band edges weren't searched for again with spin–orbit coupling, so its gap with that may be too wide.", "Without spin–orbit coupling, a wide gap in r²SCAN of an oxide of Bi is typically within about 10% of the measured edge of absorption."]}, "run_times": {"relaxation_and_ground_state": ["The learned potential PET-MAD, first guess at the structure, which DFT may not use (52 atoms): 20 s on 4 vCPUs (AMD EPYC).", "Our DFT code, r²SCAN single point, 3 runs (52 atoms): from 13 s (10 k-points) to 24 s (40 k-points) on 16 vCPUs (AMD EPYC), summing to 59 s.", "Our DFT code, r²SCAN relaxation (52 atoms, 10 k-points, 7 steps): 24 s on 16 vCPUs (AMD EPYC).", "Our DFT code, r²SCAN single point with band energies, 2 runs (52 atoms, 10 k-points): 18 s (bands at 7 k-points) and 31 s (bands at 37 k-points) on 16 vCPUs (AMD EPYC).", "Our DFT code, r²SCAN+SOC single point with band energies (52 atoms, 10 k-points, bands at 9 k-points): 60 s on 16 vCPUs (AMD EPYC).", "Together these used 53 vCPU-minutes."]}}